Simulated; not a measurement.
{"formula": "CaTiSn(PO4)3", "space_group": "R3c", "property": "magnetic ground state among collinear orders", "method": {"name": "r²SCAN+U (U = 1.4 eV on Ti)", "program": "dft", "known_error": "On oxides and halides with a U in our tests, it told rightly whether a magnet has a net moment or is an antiferromagnet in 158 of 184, missed measured ordered moments by 0.3 μB on average, and gave an order to 10 of 11 that really have none. Its competing phases and elements may have used any of our builds. Put on one zero, their energies agreed within 0.13 meV per atom in nine of ten, but about one magnetic run in fifty ended in another state."}, "notes": ["The moments are spins alone, and a site's is that within a sphere whose radius is about 0.4 of its atom's shortest bond.", "The values with spin–orbit coupling rest on a further run, with no atom moved and the spins started along c. All the others leave it out.", "A U can give moments to a compound with one d electron that really has none, as it does the metal SrVO₃, and VO₂, whose ions really pair."], "caution": "Some of these results are doubtful; see the notes after them.", "structure": {"cell": {"a": 8.71, "c": 21.933}, "sites": [["Ca", "6a", 0, 0, 0.0002], ["Ti", "6a", 0, 0, 0.1425], ["Sn", "6a", 0, 0, 0.3494], ["P", "18b", -0.003, 0.2917, 0.2455], ["O", "18b", 0.0022, 0.1981, 0.1883], ["O", "18b", 0.0201, 0.1835, 0.9136], ["O", "18b", 0.1442, 0.4569, 0.9713], ["O", "18b", 0.1624, 0.4764, 0.2467]], "relaxed_in": "r²SCAN+U (U = 1.4 eV on Ti)", "starting_structure": "a calculated one from the Materials Project"}, "values": {"magnetic_order": "ferromagnetic", "kind_of_order_is_decided_in_this_method": false, "net_moment_μB_per_formula_unit": 1.0, "magnetisation_T": 0.049, "site_moments_μB": {"Ti": 0.71}, "with_spin_orbit": {"sizes_of_spin_moments_μB": {"Ti": 0.71}, "net_spin_moment_μB_per_formula_unit": 1.0}, "without_it_on_the_same_k_points": {"sizes_of_spin_moments_μB": {"Ti": 0.71}, "net_spin_moment_μB_per_formula_unit": 1.0}, "list_of_orders": [{"order": "spins opposed in all of the Ti–Ti pairs at 6.22 Å", "energy_meV_per_magnetic_atom": -0.1}, {"order": "spins opposed in 2/3 of the Ti–Ti pairs at 6.22 Å", "energy_meV_per_magnetic_atom": -0.1}, {"order": "spins opposed in half of the Ti–Ti pairs at 6.22 Å", "energy_meV_per_magnetic_atom": 0.0}, {"order": "spins opposed in 1/3 of the Ti–Ti pairs at 6.22 Å", "energy_meV_per_magnetic_atom": 0.0}, {"order": "parallel spins", "energy_meV_per_magnetic_atom": 0}]}, "ground_state": {"method": "r²SCAN+U", "program": "dft", "energy_above_hull_meV_per_atom": 17}, "notes_on_the_results": {"notes": ["By their coarse meshes of k-points, the list's energies can be several meV off.", "The lowest orders that were compared lie within 1 meV per magnetic atom of each other, so in this method the crystal would order only below about 10 K, if at all, unless other pairs of spins couple more strongly.", "The magnetic order is undecided, since the lowest states are too close to rank with confidence. One of them has opposed spins and no net moment, and the values are for another.", "No state is clearly lower than this one, of those found from six collinear starts. The list's distances and energies, per Ti, are from rougher runs with fewer k-points, on the structure relaxed from parallel spins. With the full k-points, and relaxed only where that promised a gain, the best other state lies 0.1 meV per Ti lower. That is so slight that parallel spins are shown by convention. The gap depends on the order: in r²SCAN+U and on the same k-points, another state, with opposed spins and no net moment, has a gap that is 0.06 eV wider. The list leaves out the state without moments, which lies at +935.", "The electrons with a U may settle in several states, and this is the lowest that a search found in this cell."]}}